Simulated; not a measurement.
{"formula": "CaSb2", "space_group": "Cmcm", "property": "Mössbauer parameters", "of": {"nucleus": "121Sb"}, "method": {"name": "r²SCAN+rVV10", "program": "dft", "known_error": "In our tests its isomer shifts missed 16 measured ones by 0.5 mm/s on average, and its quadrupole couplings missed 83 measured ones of various elements, three of them Sb's, by 10% in the median."}, "notes": ["The parameters are for atoms at rest. Velocities are for the γ ray of 37.13 keV. The coupling is eQVzz, for the ground level's tabulated quadrupole moment Q of −543 mb (Stone, IAEA, INDC(NDS)-0833, 2021). A site's number counts its element's sites in the structure's order.", "The isomer shift is against InSb, from the density at the nucleus by a straight line that is fitted to the measured shifts of 16 sites. In our tests that line put InSb itself at +0.47 mm/s, and not at zero. How well it ranks similar crystals hasn't been tested.", "Spin–orbit coupling is left out, which can move the gradients at and beside Sb. In our tests it moved some heavy elements' by next to nothing, and Bi's in Bi₂Se₃ by over half."], "structure": {"cell": {"a": 4.602, "b": 17.273, "c": 4.241}, "sites": [["Ca", "4c", 0, 0.1066, 0.25], ["Sb", "4c", 0, 0.4412, 0.25], ["Sb", "4c", 0, 0.7437, 0.25]], "relaxed_in": "r²SCAN+rVV10", "starting_structure": "a calculated one from the Alexandria database"}, "values": {"sites": {"Sb1": {"isomer_shift_mm_per_s": -1.22, "quadrupole_coupling_mm_per_s": 17.52, "Vzz_1e21_V_per_m2": -40.0, "asymmetry": 0.21, "Vzz_axis": "along a"}, "Sb2": {"isomer_shift_mm_per_s": -1.65, "quadrupole_coupling_mm_per_s": 14.76, "Vzz_1e21_V_per_m2": -33.7, "asymmetry": 0.13, "Vzz_axis": "along b"}}, "mean_isomer_shift_mm_per_s": -1.44}, "ground_state": {"method": "r²SCAN+rVV10", "program": "dft", "energy_above_hull_meV_per_atom": 0, "magnetic_order": "none"}, "notes_on_the_results": {"notes": ["By Löwdin's projections, Sb1's valence shell holds 1.68 s and 3.54 p electrons, of which the p orbital along the axis of Vzz holds 1.48 electrons, and the two across it 1.03 each on average; Sb2's valence shell holds 1.72 s and 3.45 p electrons, of which the p orbital along the axis of Vzz holds 1.42 electrons, and the two across it 1.02 each on average. These counts move charge from anions to cations, so they compare only between sites with like neighbours, and to about 0.03 electron. In our tests such counts followed large changes of a gradient, but not always those of about 10%. In a few test crystals an s electron was worth about −19 mm/s of shift, and a p electron +1."]}, "run_times": {"this_property": ["r²SCAN+rVV10 single point with electric field gradients, 2 runs (6 atoms): 10 s (1,188 k-points) and 16 s (2,376 k-points) on 16 vCPUs (AMD EPYC).", "r²SCAN+rVV10 single point (6 atoms, 512 k-points): 23 s on 4 vCPUs (AMD EPYC).", "Together these used 8.5 vCPU-minutes."]}}